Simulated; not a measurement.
{"film": "amorphous In–Ga–Zn oxide (In:Ga:Zn = 1:1:2)", "defect": "one added H", "series": "Added H atoms in amorphous In–Ga–Zn oxide (In:Ga:Zn = 1:1:2), from site to site", "method": "Plane-wave PAW DFT in our DFT code, at the one k-point (¼, ¼, ¼) and at the film's own fixed lattice. r²SCAN found the structures, with the middle of a smooth cutoff at 330 eV in the searches and then at 540 eV. HSE06, DD-PBE0 and HISS are single points at those structures, at 510 eV. DD-PBE0 has 1/ε∞ = 0.28 of exact exchange, by the film's calculated ε∞, and HISS is a double range-separated hybrid. An even number of electrons was relaxed without spin, and then tested for a lower magnetic state in r²SCAN, but in the hybrids only at saddles with a narrow gap. \"HSE06, relaxed\" is no single point, but has each structure converged again in HSE06. At each charge DFT relaxed starting structures about the site, and for a full shell that stayed there a learned potential proposed more. The lowest form at the site was taken, which needn't be the lowest in the cell. Where hops were searched, it then settled, step by step, into any lower minimum that it reaches with its electrons kept, either over less than 0.2 eV or, if that minimum is no hop away, by a way no higher than its lowest hop. Values are for the settled form unless they say otherwise. H was searched throughout one sphere, of radius 3.5 Å about an O, so its forms lie at different places. At +1 it's a hydroxyl. At −1 it was searched as H⁻ on metal, and separately as a hydroxyl beside two electrons that metals trap within 4.2 Å of the H, and a level takes the lower of those in each method unless it says otherwise. That second search mostly began by drawing two metals together as the O between them made way. It had no learned potential, hops or settling, so how fast its form arises is unknown, and charge 0 wasn't started from it. A hop moves an O or H by over 1.5 Å to another site, or changes what an H is bonded to. It keeps any trapped electrons at every minimum and saddle on its way, and in r²SCAN has a barrier back of at least 0.15 eV. Its barrier is r²SCAN's highest saddle over the start, with no zero-point energy or correction for images. Where it has several, those within 0.1 eV of that one were tested too, and some lower ones, as where its prefactor is large. Its rate adds the waiting time over any of them that lengthens the wait by a quarter or more in some method. An untested one may still be the slowest. A rate is along that one way, and counts no time in any minimum but the start. A hop's end may fall further. A single hop may be undone, so these aren't the activation energies of diffusion. Climbing-image nudged elastic bands (NEBs) ran towards the likeliest neighbouring minima. A saddle was sought at each hump, and any that converged was relaxed down both sides, until saddles, or NEBs with no hump, joined the two ends, or a few rounds had run. The lowest hops found are given, with each sort of end in turn. Rates are from harmonic transition-state theory with quantum modes and no thermal expansion, times Skodje and Truhlar's tunnelling factor for a parabolic barrier. A prefactor is one saddle's rate divided by exp(−barrier/kT), so it includes the zero-point energy, which the barrier leaves out. Every method's rate has r²SCAN's prefactor, in which any other mode within 15 cm⁻¹ of zero counts as 15. The modes are the whole cell's, at the lower cutoff. Structures and charges are r²SCAN's. In, Ga and Zn count as bonded to O within 2.65, 2.35 and 2.5 Å, and to H within 2.45, 2.2 and 2.25. A bond to O is broken or made if it passes that by 0.15 Å on both sides. Coordinates are in Å from the O, the vacant site, the H or the middle of two H.", "film's_making": "The film is modelled by 8 cubic, periodic and stoichiometric cells of 162 atoms, with no surface and no hydrogen of their own. A learned potential cooled each from a melt, at 30 K/ps from 1,900 to 700 K, at no pressure. Most compositions were cooled more slowly, but those like this one then tend to crystallise. r²SCAN relaxed the cells to zero pressure, though a cube keeps a shear stress of about 1 GPa, and aged them: it put a vacancy (neutral, and +2) or a proton at each O, or a hydride beside each metal atom, relaxed, undid that and relaxed again, and kept any form that was over 0.04 eV lower with no O–O or metal–metal bond. A wider search can still find lower ones. A sputtered or ALD film isn't made so, and its structure may differ.", "known_errors": "At 34 sites r²SCAN's search was repeated with twice the effort and another seed. Of their 50 lowest barriers, 37 stayed within 0.05 eV. The rest moved by a median of 24%, and three several-fold, mostly as the defect began in another form. At the full cutoff and with opposite finite differences, 12 hops' r²SCAN prefactors moved by 0.08 of a decade (root mean square; 20%), but the harmonic approximation itself wasn't tested. Converged again in cells eight times as large, in r²SCAN at the lower cutoff, 61 barriers moved by 0.10 eV (root mean square; 12% of their mean), and most where the defect rearranges the film widely. Nine more had saddles whose filled level lay over r²SCAN's conduction edge or within 0.3 eV of it, and at least four of those ionised. Even with their electrons kept at the defect, the nine fell by 25% on average (17% in HSE06 at those structures), and two by over 75%. At the same structures, 31 r²SCAN barriers differed in VASP by 0.05 eV (root mean square; 6%). Against the RPA at the same structures, 36 barriers of defects with H were on average 12% lower in r²SCAN, and 7 to 8% in HSE06 and DD-PBE0, while HISS's scattered by 12%. For 24 of bare vacancies, the root mean square difference was 5% in HSE06 and DD-PBE0, 10% in r²SCAN and 14% in HISS. ", "lab_check": "We found no measurement of single hops in a film, or of H⁻'s, so only H⁺'s long-range diffusion was tested. For H⁺ in crystalline In₂O₃, HSE06's diffusivity at 450 °C was 6 times the measured one, within our bar of 30 times, but its activation energy was 44% (0.21 eV) too high, which misses our bar of 25%. In amorphous InGaZnO₄, HSE06's diffusivity (a geometric mean of eight cells) was off from four measured ones by a factor of 12 (from the logarithms' root mean square), within the bar of 30, being about 12 times too low at 100 °C and 19 times too high at 400. Its activation energy was 54% (0.44 eV) over the slope through those four, which misses the bar of 25%, and the other methods' were 46 to 68% over. The search was widened after the first comparison, in which HSE06 had a factor of 14 and 61%. The four are from one study, by way of a later paper's figure, of films rich in H whose ratio we took to be 1:1:1, and don't lie on one line: deuterium's slope up to 200 °C is 0.89 eV, and H's from 300 °C is 1.29. In crystalline ZnO, where we set no bar as measured slopes disagree, HSE06's diffusivity at 300 °C was about 85 times two measured ones, which traps may lower. Models of films' anneals and transistors' drift that were built on like calculations have missed their tests against measurements.", "cell": {"atoms": "In18 Ga18 Zn36 O90", "side_Å": 12.91, "film's_density_g/cm³": 5.67}, "site": "cell 7, site 125, an O that was chosen at random, apart from its cell's others", "charges": [{"charge": "+1", "start": {"hydrogen_is": "a hydroxyl", "hydrogen": [{"nearest_O_Å": 1.015, "next_O_Å": 1.6, "between_those_O_Å": 2.59, "nearest_O's_metals": "Ga at 1.85 Å (4 O), Zn at 2.20 Å (4 O), In at 2.22 Å (5 O)", "Bader_charge_e": 0.65}]}, "search": "31 relaxations at neighbouring places, 83 NEBs and 105 saddles", "hops": [{"hop": "the proton moves to another O", "saddles_on_the_way": 2, "at_the_highest": "a rearrangement on the way", "H_moves_Å": [0.76], "film's_change": {"furthest_move": "Ga by 1.20 Å", "move_over_0.5_Å": "1 Ga, 1 Zn and 2 O", "bonds_broken": "1 Ga–O and 2 Zn–O", "bonds_made": "1 Ga–O and 2 Zn–O"}, "saddle": {"its_unstable_mode_moves_most": "Ga", "hydrogen": [{"nearest_O_Å": 1.01, "next_O_Å": 1.6, "between_those_O_Å": 2.61, "nearest_O's_metals": "Ga at 1.82 Å (3 O), Zn at 1.92 Å (4 O)", "Bader_charge_e": 0.66}], "moving_O's_metals": "Ga at 1.82 Å (3 O), Zn at 2.02 Å (4 O), In at 2.13 Å (5 O), Zn at 2.48 Å (5 O)", "atoms_within_3.5_Å_of_the_moving_O_xyz": "O 0.00 0.00 0.00; Ga -0.16 -0.02 1.81; Zn 0.87 -1.27 -1.30; In -1.13 1.27 -1.28; Zn 1.80 1.70 -0.13; O 0.14 2.70 -0.29; O 2.25 0.70 1.48; O 2.15 -1.96 -0.06; O -2.75 -0.12 -1.06; O -0.76 -1.92 -2.13; O -0.83 1.56 2.43; O -0.05 0.81 -3.01; O 0.27 -1.32 2.91; Ga -2.39 -1.92 -1.26; Zn -1.35 2.89 1.14; Ga 3.05 -0.98 1.15"}, "end": {"hydrogen_is": "a hydroxyl", "hydrogen": [{"nearest_O_Å": 0.996, "next_O_Å": 1.69, "between_those_O_Å": 2.67, "nearest_O's_metals": "Ga at 1.83 Å (4 O), Zn at 1.92 Å (4 O)", "Bader_charge_e": 0.65}]}, "end_over_the_start_eV": {"r²SCAN": 0.25, "HSE06": 0.26, "DD-PBE0": 0.26, "HISS": 0.29, "HSE06, relaxed": 0.26}, "barrier_eV": {"r²SCAN": 0.53, "HSE06": 0.57, "DD-PBE0": 0.6, "HISS": 0.69, "HSE06, relaxed": 0.57}, "barrier's_range_across_methods": {"eV": 0.16, "percent_of_their_mean": 27}, "notes": ["It has no rates, as the start or the saddle has another imaginary mode, or the saddle none."]}, {"hop": "the proton moves to another O", "saddles_on_the_way": 3, "at_the_highest": "a rearrangement on the way", "H_moves_Å": [2.55], "film's_change": {"furthest_move": "In by 1.44 Å", "move_over_0.5_Å": "1 In, 3 Zn, 2 Ga and 8 O", "bonds_broken": "3 In–O, 1 Ga–O and 5 Zn–O", "bonds_made": "2 In–O, 1 Ga–O and 6 Zn–O"}, "saddle": {"its_unstable_mode_moves_most": "In", "hydrogen": [{"nearest_O_Å": 0.988, "next_O_Å": 1.72, "between_those_O_Å": 2.63, "nearest_O's_metals": "Ga at 1.83 Å (4 O), In at 2.24 Å (5 O)", "Bader_charge_e": 0.63}], "moving_O's_metals": "Zn at 1.92 Å (4 O), In at 2.16 Å (6 O), In at 2.24 Å (6 O), In at 2.63 Å (4 O)", "atoms_within_3.5_Å_of_the_moving_O_xyz": "O 0.00 0.00 0.00; Zn -1.45 0.20 1.24; In 0.24 1.99 -0.82; In 1.97 0.21 1.04; In -0.27 -0.80 -2.50; O 2.43 1.15 -0.86; O 1.09 2.46 1.11; O -1.77 -1.80 -1.55; O -0.26 1.24 -2.72; O -3.25 0.18 0.32; O 1.36 0.46 3.05; O -1.64 2.94 -0.73; O -1.73 -1.06 2.81", "imaginary_wavenumber_cm⁻¹": 85}, "end": {"hydrogen_is": "a hydroxyl", "hydrogen": [{"nearest_O_Å": 0.971, "next_O_Å": 2.03, "between_those_O_Å": 2.64, "nearest_O's_metals": "Zn at 2.00 Å (4 O), Zn at 2.02 Å (4 O), In at 2.39 Å (6 O)", "Bader_charge_e": 0.6}]}, "end_over_the_start_eV": {"r²SCAN": 0.07, "HSE06": 0.01, "DD-PBE0": -0.04, "HISS": -0.21, "HSE06, relaxed": 0.0}, "barrier_eV": {"r²SCAN": 0.6, "HSE06": 0.61, "DD-PBE0": 0.59, "HISS": 0.57, "HSE06, relaxed": 0.6}, "barrier's_range_across_methods": {"eV": 0.04, "percent_of_their_mean": 7}, "zero-point_change_eV": 0.01, "other_saddles_that_slow_it": [{"over_r²SCAN's_highest_eV": {"r²SCAN": -0.08, "HSE06": -0.14, "DD-PBE0": -0.15, "HISS": -0.23}, "imaginary_wavenumber_cm⁻¹": 744, "zero-point_change_eV": -0.03, "prefactor_THz": {"100 °C": 14.0, "250 °C": 8.3, "400 °C": 6.3}}], "rates": {"100 °C": {"prefactor_THz": 4.1, "log10_of_the_rate_per_second": {"r²SCAN": 4.4, "HSE06": 4.4, "DD-PBE0": 4.6, "HISS": 5.0, "HSE06, relaxed": 4.5}, "range_in_decades": 0.5, "H's_rate_over_D's": 0.9}, "250 °C": {"prefactor_THz": 5.2, "log10_of_the_rate_per_second": {"r²SCAN": 6.8, "HSE06": 6.9, "DD-PBE0": 7.0, "HISS": 7.3, "HSE06, relaxed": 6.9}, "range_in_decades": 0.4, "H's_rate_over_D's": 1.0}, "400 °C": {"prefactor_THz": 5.9, "log10_of_the_rate_per_second": {"r²SCAN": 8.1, "HSE06": 8.2, "DD-PBE0": 8.3, "HISS": 8.5, "HSE06, relaxed": 8.3}, "range_in_decades": 0.4, "H's_rate_over_D's": 1.1}}, "notes": ["Its rates, and H's over D's (in r²SCAN), count the other saddle given too, while the barrier and the prefactor beside them are those of r²SCAN's highest alone. A height over it is from single points at both saddles, as the search left them, with spin tested only at a narrow gap. Relaxed HSE06 takes HSE06's."]}, {"hop": "the proton moves to another O", "saddles_on_the_way": 2, "H_moves_Å": [1.56], "film's_change": {"furthest_move": "Ga by 1.17 Å", "move_over_0.5_Å": "1 Ga, 4 O and 1 Zn", "bonds_broken": "1 In–O, 1 Ga–O and 2 Zn–O", "bonds_made": "1 Ga–O and 2 Zn–O"}, "saddle": {"its_unstable_mode_moves_most": "H", "hydrogen": [{"nearest_O_Å": 1.192, "next_O_Å": 1.26, "between_those_O_Å": 2.45, "nearest_O's_metals": "Zn at 1.91 Å (4 O), Zn at 1.99 Å (5 O), In at 2.19 Å (5 O)", "Bader_charge_e": 0.62}], "atoms_within_3.5_Å_of_the_moving_H_xyz": "H 0.00 0.00 0.00; O 0.09 0.73 -0.94; O -0.02 -0.75 1.01; Zn -0.04 -0.52 -2.36; Ga 1.30 -0.13 2.12; O 0.32 -2.14 -1.41; In 1.73 1.91 -0.10; O -2.08 1.24 1.04; Zn -1.36 2.09 -0.90; Zn -0.86 -2.55 0.00; Zn -1.78 -0.47 1.98; O 2.67 0.43 1.11; O 0.53 1.54 2.67; O -0.02 3.15 0.31", "imaginary_wavenumber_cm⁻¹": 680}, "end": {"hydrogen_is": "a hydroxyl", "hydrogen": [{"nearest_O_Å": 0.987, "next_O_Å": 1.97, "between_those_O_Å": 2.93, "nearest_O's_metals": "Zn at 1.94 Å (4 O), Zn at 2.05 Å (5 O), In at 2.26 Å (5 O)", "Bader_charge_e": 0.62}]}, "end_over_the_start_eV": {"r²SCAN": 0.73, "HSE06": 0.68, "DD-PBE0": 0.65, "HISS": 0.57, "HSE06, relaxed": 0.68}, "barrier_eV": {"r²SCAN": 0.93, "HSE06": 0.9, "DD-PBE0": 0.88, "HISS": 0.87, "HSE06, relaxed": 0.89}, "barrier's_range_across_methods": {"eV": 0.06, "percent_of_their_mean": 6}, "zero-point_change_eV": -0.07, "rates": {"100 °C": {"prefactor_THz": 79.0, "log10_of_the_rate_per_second": {"r²SCAN": 1.4, "HSE06": 1.8, "DD-PBE0": 1.9, "HISS": 2.1, "HSE06, relaxed": 1.8}, "range_in_decades": 0.7, "H's_rate_over_D's": 3.2}, "250 °C": {"prefactor_THz": 37.0, "log10_of_the_rate_per_second": {"r²SCAN": 4.6, "HSE06": 4.9, "DD-PBE0": 5.0, "HISS": 5.2, "HSE06, relaxed": 5.0}, "range_in_decades": 0.5, "H's_rate_over_D's": 2.3}, "400 °C": {"prefactor_THz": 25.0, "log10_of_the_rate_per_second": {"r²SCAN": 6.5, "HSE06": 6.7, "DD-PBE0": 6.8, "HISS": 6.9, "HSE06, relaxed": 6.7}, "range_in_decades": 0.4, "H's_rate_over_D's": 1.9}}}], "notes": ["It also shifts to and from a neighbouring place, over less than 0.2 eV and with too low a barrier back to count as a hop."]}, {"charge": "−1", "start": {"hydrogen_is": "H on metal", "hydrogen": [{"nearest_O_Å": 2.433, "its_metals": "Zn at 1.65 Å (3 O), Ga at 1.73 Å (4 O)", "Bader_charge_e": -0.44}]}, "search": "22 relaxations at neighbouring places, 16 NEBs and 21 saddles", "ionising": "It can give electrons to the conduction band, as it becomes a hydroxyl. In r²SCAN the lowest such way found has its top 1.54 eV over the start. That is only an upper bound, and has no rate, since the band lies well over its true edge at this k-point.", "hops": [{"hop": "H moves among the metals", "saddles_on_the_way": 1, "H_moves_Å": [2.19], "film's_change": {"furthest_move": "O by 1.69 Å", "move_over_0.5_Å": "3 O and 1 Zn", "bonds_broken": "2 Zn–O", "bonds_made": "1 Ga–O and 3 Zn–O"}, "saddle": {"its_unstable_mode_moves_most": "O", "hydrogen": [{"nearest_O_Å": 2.687, "its_metals": "Zn at 1.55 Å (3 O)", "Bader_charge_e": -0.38}], "moving_O's_metals": "Zn at 2.04 Å (3 O), In at 2.06 Å (5 O), Zn at 2.10 Å (5 O), Zn at 2.41 Å (4 O)", "atoms_within_3.5_Å_of_the_moving_O_xyz": "O 0.00 0.00 0.00; Zn 1.94 0.20 -0.61; In -1.86 0.37 -0.81; Zn -0.92 -0.77 1.73; Zn 0.35 -1.86 -1.49; Ga 0.62 1.88 1.51; O 2.29 1.09 1.14; O 2.04 -1.86 -0.59; O -1.64 -1.76 -1.53; O -0.56 0.99 2.64; O -0.26 2.90 0.25; O -2.74 -0.26 1.01; O -0.65 -2.72 1.00; H 2.18 0.86 -1.99; O -1.50 2.06 -2.14; O 1.62 -1.28 2.68", "imaginary_wavenumber_cm⁻¹": 85}, "end": {"hydrogen_is": "H on metal", "hydrogen": [{"nearest_O_Å": 2.589, "its_metals": "Zn at 1.74 Å (3 O), Zn at 1.74 Å (4 O)", "Bader_charge_e": -0.43}]}, "end_over_the_start_eV": {"r²SCAN": 0.07, "HSE06": 0.09, "DD-PBE0": 0.11, "HISS": 0.23, "HSE06, relaxed": 0.09}, "barrier_eV": {"r²SCAN": 0.35, "HSE06": 0.43, "DD-PBE0": 0.44, "HISS": 0.53, "HSE06, relaxed": 0.43}, "barrier's_range_across_methods": {"eV": 0.18, "percent_of_their_mean": 41}, "zero-point_change_eV": -0.06, "rates": {"100 °C": {"prefactor_THz": 85.0, "log10_of_the_rate_per_second": {"r²SCAN": 9.2, "HSE06": 8.1, "DD-PBE0": 8.0, "HISS": 6.8, "HSE06, relaxed": 8.1}, "range_in_decades": 2.4, "H's_rate_over_D's": 1.1}, "250 °C": {"prefactor_THz": 67.0, "log10_of_the_rate_per_second": {"r²SCAN": 10.4, "HSE06": 9.7, "DD-PBE0": 9.6, "HISS": 8.7, "HSE06, relaxed": 9.7}, "range_in_decades": 1.7, "H's_rate_over_D's": 1.1}, "400 °C": {"prefactor_THz": 61.0, "log10_of_the_rate_per_second": {"r²SCAN": 11.2, "HSE06": 10.6, "DD-PBE0": 10.5, "HISS": 9.8, "HSE06, relaxed": 10.6}, "range_in_decades": 1.3, "H's_rate_over_D's": 1.0}}}, {"hop": "from H on metal to a hydroxyl", "saddles_on_the_way": 2, "H_moves_Å": [2.55], "film's_change": {"furthest_move": "In by 1.20 Å", "move_over_0.5_Å": "1 In, 3 Zn, 6 O and 2 Ga", "bonds_broken": "2 In–O, 1 Ga–O and 3 Zn–O", "bonds_made": "2 In–O and 4 Zn–O"}, "saddle": {"its_unstable_mode_moves_most": "H", "hydrogen": [{"nearest_O_Å": 1.438, "next_O_Å": 2.63, "between_those_O_Å": 2.95, "nearest_O's_metals": "In at 2.07 Å (6 O), In at 2.07 Å (5 O)", "its_metals": "Ga at 1.75 Å (3 O), Zn at 1.87 Å (3 O)", "Bader_charge_e": -0.12}], "atoms_within_3.5_Å_of_the_moving_H_xyz": "H 0.00 0.00 0.00; O 0.82 -0.77 0.90; Ga 0.62 0.67 -1.49; Zn -1.84 0.26 0.24; In 0.10 -2.59 0.24; O 2.16 1.37 -0.65; O -1.96 -1.78 0.37; In 1.75 0.29 2.42; O -1.98 1.21 2.00; O 1.56 -0.49 -2.66; O -0.04 1.75 -2.83; Ga 1.73 2.99 0.20", "imaginary_wavenumber_cm⁻¹": 1181}, "end": {"hydrogen_is": "a hydroxyl", "hydrogen": [{"nearest_O_Å": 0.988, "next_O_Å": 1.67, "between_those_O_Å": 2.65, "nearest_O's_metals": "In at 2.10 Å (6 O), In at 2.16 Å (6 O)", "Bader_charge_e": 0.6}], "trapped_electrons": {"of_the_highest_filled_level": "Ga with 3 O has 25% (and gains 0.80 e), Zn with 3 O has 19% (and gains 0.35 e)", "closest_of_those_metals": "Ga–Zn at 2.62 Å, against 3.51 in the perfect film"}}, "end_over_the_start_eV": {"r²SCAN": 0.07, "HSE06": 0.06, "DD-PBE0": 0.08, "HISS": 0.17, "HSE06, relaxed": 0.06}, "barrier_eV": {"r²SCAN": 1.16, "HSE06": 1.22, "DD-PBE0": 1.27, "HISS": 1.46, "HSE06, relaxed": 1.22}, "barrier's_range_across_methods": {"eV": 0.31, "percent_of_their_mean": 24}, "zero-point_change_eV": -0.1, "rates": {"100 °C": {"prefactor_THz": 470.0, "log10_of_the_rate_per_second": {"r²SCAN": -0.9, "HSE06": -1.8, "DD-PBE0": -2.4, "HISS": -5.1, "HSE06, relaxed": -1.8}, "range_in_decades": 4.2, "H's_rate_over_D's": 3.2}, "250 °C": {"prefactor_THz": 160.0, "log10_of_the_rate_per_second": {"r²SCAN": 3.1, "HSE06": 2.4, "DD-PBE0": 2.0, "HISS": 0.1, "HSE06, relaxed": 2.4}, "range_in_decades": 3.0, "H's_rate_over_D's": 2.1}, "400 °C": {"prefactor_THz": 110.0, "log10_of_the_rate_per_second": {"r²SCAN": 5.4, "HSE06": 4.9, "DD-PBE0": 4.5, "HISS": 3.1, "HSE06, relaxed": 4.9}, "range_in_decades": 2.3, "H's_rate_over_D's": 1.8}}}]}], "note_on_the_runs": "A run of rough relaxations has up to four, with the time of all and the steps of the longest.", "run_times": ["rough r²SCAN relaxations of a search, in our DFT code, 16 runs (163 atoms): 83 to 740 s each on 8 vCPUs (AMD EPYC).", "rough r²SCAN bands, with their saddles and descents, in our DFT code, 99 runs (163 atoms): 101 to 2,019 s each on 8 vCPUs (AMD EPYC, Intel Xeon).", "r²SCAN saddle search and single point, in our DFT code, 6 runs (163 atoms): 273 to 904 s each on 8 vCPUs (AMD EPYC).", "single points in HSE06, DD-PBE0, HISS, with the search for lower states, in our DFT code, 10 runs (163 atoms): 38 to 59 s each on one H200.", "HSE06 saddle search and single point, in our DFT code, 5 runs (163 atoms): 27 to 39 s each on one H200.", "r²SCAN relaxation and single point, in our DFT code, 5 runs (163 atoms): 165 to 320 s each on 8 vCPUs (AMD EPYC).", "HSE06 relaxation and single point, in our DFT code, 5 runs (163 atoms): 23 to 33 s each on one H200.", "the whole cell's rough r²SCAN force constants, by finite differences, in our DFT code, 7 runs (163 atoms): 170 to 231 s each on one H200.", "the whole cell's rough r²SCAN force constants, by finite differences, in our DFT code, 2 runs (163 atoms): 171 to 223 s each on one H100.", "single points in r²SCAN, HSE06, DD-PBE0, HISS, with the search for lower states, in our DFT code, 3 runs (163 atoms): 43 to 48 s each on one H100."]}